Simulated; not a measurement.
{"formula": "BeZnGe2As4", "space_group": "I-4", "property": "point defect", "of": {"defect": "Zn on Be's site"}, "method": {"name": "r²SCAN supercell at one k-point, searched from several starting structures in PBEsol, corrected for its size, and set against HSE06's band edges", "program": "VASP 6.6.1, with our DFT code for the band edges and the permittivity, and pydefect 0.10.1 for the correction"}, "notes": ["Charges from +2 to −2 were calculated, in a supercell of 48 atoms whose images lie 10.3 Å apart. There, at one mean-value k-point, away from Γ, VASP relaxed 15 defect structures with PBEsol, and then, with r²SCAN, the best at each charge that the defect held. A relaxation stops, often at its first step in the second functional, once it is predicted to gain under 4 meV more in the first or 8 meV in the second, and that gain is counted. One that runs out of steps may have up to 50 meV left. The size correction (after Kumagai and Oba) uses a static permittivity of 13.4 to 13.7 by axis.", "An electron that might trap itself beside it wasn't sought. Only the nearest neighbours are listed, so longer bonds may be left out."], "values": {"host_band_gap_eV": 1.3, "stable_charges": [0], "transition_levels": [], "formation_energy_with_fermi_level_at_valence_band_top_eV": {"0": 0.04}, "formation_energy_with_fermi_level_in_mid_gap_eV": 0.04, "growth_for_these_energies": {"favours_the_defect": "most", "chemical_potentials_from_elements_at_0_K_eV": {"Zn": -0.09, "Be": -0.16}, "in_equilibrium_with": ["the phases into which the crystal would decompose, in its place", "solid BeGeAs₂ from the Materials Project", "solid ZnGeAs₂ from the Materials Project"]}}, "structure": {"cell": {"a": 5.53, "c": 11.049}, "sites": [["Be", "2a", 0, 0, 0], ["Zn", "2c", 0, 0.5, 0.25], ["Ge", "2b", 0, 0, 0.5], ["Ge", "2d", 0, 0.5, 0.75], ["As", "8g", 0.2363, 0.2369, 0.12]], "relaxed_in": "r²SCAN", "starting_structure": "a calculated one from the Open Quantum Materials Database"}, "ground_state": {"method": "r²SCAN", "program": "our DFT code", "energy_above_hull_meV_per_atom": 9, "magnetic_order": "none"}, "notes_on_the_results": {"notes": ["Aligned by the mean electrostatic potential, HSE06's valence-band top lies 0.19 eV below r²SCAN's, and its conduction-band bottom 0.20 eV above r²SCAN's, whose gap is 0.91 eV with the supercell's settings. Unless it is said below, a deep level stays put while those edges move, so its depth changes by that edge's shift.", "The defect is neutral at every Fermi level, with no level in the gap.", "At a charge of 0, it has 4 As at 2.43 Å, where Be had 4 As at 2.28 Å.", "These energies put the crystal 9 meV per atom above its competing phases of other formulas, which is within the functional's error, so it is taken as level with them, which narrows the chemical potentials' range or fixes them.", "The remaining notes are on the crystal's structure and ground state.", "At its size, the gap in r²SCAN is typically 20 to 40% too narrow, by our tests, and can be under half the real one."], "on_the_method": {"known_error": "This sort of defect wasn't checked systematically, but donors' levels deeper than 0.1 eV were 0.4 eV from measured ones on average, and anion vacancies' 0.6 eV; formation energies were 0.5 eV off for Schottky and Frenkel pairs, nearly all in halides, and a like calculation of neutral oxygen vacancies was 0.8 eV off."}}, "run_times": {"this_property": ["Our DFT code, r²SCAN single point (8 atoms, 4×4×4 k-mesh): 8 s on 4 vCPUs (AMD EPYC).", "Our DFT code, HSE06 single point with band energies (8 atoms, 5×5×5 k-mesh, bands at 3 k-points): 98 s on 16 vCPUs (AMD EPYC).", "Our DFT code, r²SCAN single point with band energies (8 atoms, 128 k-points, bands at 4 k-points): 11 s on 4 vCPUs (AMD EPYC).", "Our DFT code, r²SCAN DFPT Γ-point phonons, permittivity and Born charges with their ground state (8 atoms, 128 k-points, 432-point k-mesh for the density and further k-points of its own for the field's response): 2.1 min on 16 vCPUs (AMD EPYC).", "pydefect, finite-size charge corrections, 12 runs: 2 to 3 s each on 4 vCPUs (AMD EPYC), summing to 28 s.", "Its runs, timed or not, include those on the perfect crystal, and any on an element, but not those behind its hull of competing phases."]}}